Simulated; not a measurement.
{"formula": "Cs3Ac3ThSe8", "space_group": "R-3m", "property": "lattice thermal conductivity", "of": {"temperature_K": 300}, "method": {"name": "the phonons' Boltzmann equation with three-phonon, four-phonon and isotope scattering, and wave-like tunnelling between branches, on forces from r²SCAN+rVV10", "program": "The DFT code, phono3py 4.13 and FourPhonon 1.3, with our own scripts for the force constants", "known_error": "In our test of r²SCAN near 300 K on 44 crystals that are bonded in three dimensions, it lay typically 13% above single crystals' measured values and 50% above polycrystals', and one in ten was off by a factor of 2."}, "notes": ["The crystal is taken as perfectly ordered, and any mixing of its elements on one kind of site, as in a solid solution, would usually lower the conductivity, and greatly if their masses differ widely.", "The conductivity is a mean over directions, for the perfect lattice as it is at 0 K, whether or not that survives to this temperature.", "The force constants were fitted to the forces in 84 randomly displaced supercells, with Born charges found by perturbation theory with r²SCAN.", "The strongest bonds set the cubic forces' share, which says little of a loosely held atom.", "The carriers' medians are weighted by the heat that each mode carries, and that of the free path needn't be the product of the other two. These medians follow whichever modes still carry the heat, so more scattering can raise them.", "Branches are counted from the lowest at each wavevector.", "The phonons' mesh has 441 wavevectors, and a listed mode's share of the heat is that of all its equivalent wavevectors together. The modes nearest Γ also stand for the longer waves that the mesh misses, so their shares, and those of the lowest frequencies, depend on the mesh.", "Tunnelling between branches is in the conductivity, and is left out of the shares of the heat and of the medians.", "An element's sites are numbered in the order in which the structure lists them.", "Ac is taken as one isotope, and the defects that radioactive decay leaves in a real crystal, which lower its conductivity, are left out.", "Wavevectors q are in the reciprocal axes of the conventional cell.", "The vibrations are calculated without spin–orbit coupling, which can shift them with such heavy atoms.", "The remaining notes are on the crystal's structure and ground state.", "The gap in r²SCAN+rVV10 is typically 20 to 30% too narrow, by our tests."], "values": {"conductivity_W_per_m_K": 1.2, "conductivity_by_axis_W_per_m_K": {"a": 1.4, "b": 1.4, "c": 0.85}, "isotopically_pure_conductivity_W_per_m_K": 1.2, "conductivity_in_100_nm_grains_W_per_m_K": 0.91, "conductivity_by_axis_within_one_100_nm_grain_W_per_m_K": {"a": 1.1, "b": 1.1, "c": 0.61}, "frequency_below_which_heat_is_carried_in_100_nm_grains_cm-1": {"50%": 35, "90%": 88}, "percent_of_heat_by_the_lowest_three_branches_in_100_nm_grains": 50, "lattice_thermal_diffusivity_mm2_per_s": 1.2, "isochoric_heat_capacity_MJ_per_m3_K": 1.02, "heat_carriers": {"median_free_path_nm": 24, "median_speed_km_per_s": 1.6, "median_lifetime_ps": 14, "percent_of_heat_capacity_that_carries_half_the_heat": 1.3}, "frequency_below_which_heat_is_carried_cm-1": {"50%": 27, "90%": 78}, "percent_of_heat_by_frequency_cm-1": {"0 to 20": 26, "20 to 40": 42, "40 to 60": 16, "60 to 80": 7, "80 to 100": 3, "100 to 120": 0, "120 to 140": 2, "over 140": 4}, "percent_of_heat_by_branch": {"1": 21, "2": 22, "3": 18, "4": 4, "5": 7, "6": 3, "7 to 45": 26}, "modes_that_carry_the_most_heat": [{"branch": 3, "at": "q = (1/7, 0, 0)", "equivalent_wavevectors": 6, "frequency_cm-1": 20, "speed_km_per_s": 3.3, "lifetime_ps": 34, "percent_of_heat": 6.2}, {"branch": 1, "at": "q = (0, 1/7, 1/3)", "equivalent_wavevectors": 6, "frequency_cm-1": 12, "speed_km_per_s": 1.6, "lifetime_ps": 150, "percent_of_heat": 5.2}, {"branch": 2, "at": "q = (1/7, 0, 0)", "equivalent_wavevectors": 6, "frequency_cm-1": 12, "speed_km_per_s": 2.0, "lifetime_ps": 62, "percent_of_heat": 4.1}, {"branch": 3, "at": "q = (1/7, 0, 1/3)", "equivalent_wavevectors": 6, "frequency_cm-1": 22, "speed_km_per_s": 2.8, "lifetime_ps": 34, "percent_of_heat": 3.8}, {"branch": 2, "at": "q = (0, 1/7, 1/3)", "equivalent_wavevectors": 6, "frequency_cm-1": 12, "speed_km_per_s": 1.6, "lifetime_ps": 86, "percent_of_heat": 2.9}, {"branch": 1, "at": "q = (1/7, 0, 2/3)", "equivalent_wavevectors": 6, "frequency_cm-1": 18, "speed_km_per_s": 1.6, "lifetime_ps": 90, "percent_of_heat": 2.6}, {"branch": 3, "at": "q = (0, 0, 1/3)", "equivalent_wavevectors": 2, "frequency_cm-1": 12, "speed_km_per_s": 2.8, "lifetime_ps": 60, "percent_of_heat": 1.9}, {"branch": 3, "at": "q = (0, 1/7, 1/3)", "equivalent_wavevectors": 6, "frequency_cm-1": 25, "speed_km_per_s": 3.2, "lifetime_ps": 11, "percent_of_heat": 1.6}], "heat_capacity_weighted_anharmonic_linewidth_percent_of_frequency": 1.8, "cubic_forces_at_classical_thermal_displacements_percent_of_harmonic": 21, "four_phonon_percent_of_heat_carrying_phonons_scattering": 8, "tunnelling_percent_of_conductivity": 11}, "structure": {"cell": {"a": 9.047, "c": 25.312}, "sites": [["Cs", "9d", 0.5, 0, 0.5], ["Ac", "9e", 0.5, 0, 0], ["Th", "3a", 0, 0, 0], ["Se", "6c", 0, 0, 0.2673], ["Se", "18h", 0.1574, 0.8426, 0.063]], "relaxed_in": "r²SCAN+rVV10", "starting_structure": "a calculated one from the Alexandria database"}, "ground_state": {"method": "r²SCAN+rVV10", "program": "dft", "energy_above_hull_meV_per_atom": 33, "magnetic_order": "none"}, "notes_on_the_results": {"notes": ["The conductivity would be 8% higher without four-phonon scattering, and unchanged in the relaxation-time approximation.", "Our own correction for the longest sound waves, which phono3py's mesh samples poorly, gives 11% of the conductivity.", "The grains' walls are taken to scatter every phonon. The conductivity in grains includes 0.13 W/(m K) of tunnelling, which was calculated again with the walls' scattering added to the modes' widths. The values by axis within one grain include tunnelling.", "Tunnelling isn't calculated again for the mean values without four-phonon scattering and with one isotope of each element, but is held at 0.13 W/(m K).", "By the fitted force constants, the lowest optical mode at Γ is 34 cm⁻¹, moving the atoms mostly perpendicular to c, with 92% of its kinetic energy on Cs; and the lowest mode of the waves that double the cell, at q = (0, 1/2, 1), is 20 cm⁻¹, with 38% of its kinetic energy on Ac, 37% on Cs and 25% on Se (16% on Se2). Under 40 cm⁻¹ the fit can be off by tens of cm⁻¹, and can hide a weak instability. A mode can be low because its atoms are heavy, so these shares needn't show which atom is held most loosely.", "A separate calculation of its harmonic spectrum, by frozen waves, found no imaginary mode at its own wavevectors."]}, "run_times": {"this_property": ["Drawing of randomly displaced supercells: 1 s on 4 vCPUs (Intel Xeon).", "r²SCAN+rVV10 single point, 88 runs: from 44 s (45 atoms, 4 k-points) to 11 min (75 atoms, 9 k-points) on 16 vCPUs, summing to 3.2 h.", "r²SCAN DFPT permittivity and Born charges with their ground state (15 atoms, 3×3×3 k-mesh, 4×4×4 k-mesh for the field's response in a reduced basis): 7.5 min on 16 vCPUs (Intel Xeon).", "phono3py and FourPhonon, phonon Boltzmann transport with three-phonon scattering and randomly sampled four-phonon processes, after a fit of force constants to given forces (15 atoms, 441 three-phonon q-points): 3.2 min on 16 vCPUs (AMD EPYC).", "Together these used 54 vCPU-hours."]}}